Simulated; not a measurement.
{"formula": "MnCr2GeSe6", "space_group": "R3", "property": "relaxed structure and formation energy", "method": {"name": "r²SCAN", "program": "dft", "known_error": "On compounds other than oxides and halides in our tests, it missed measured formation enthalpies by 0.06 eV per atom and volumes by 1.6% on average. Its competing phases and elements may have used any of our builds. Put on one zero, their energies agreed within 0.13 meV per atom in nine of ten, but about one magnetic run in fifty ended in another state."}, "notes": ["A learned potential took the relaxation's first steps, and DFT finished it. No distortion of lower symmetry was looked for, except any that an order of spins or orbitals brings, so the crystal may be unstable against one.", "The hull is built from a list of measured and predicted phases of these elements, in the same method. Most of those were relaxed by a learned potential and then loosely by DFT, which in a few left the potential's cell as it was.", "In our tests the cohesive energies of 22 transition metals missed by 0.4 eV per atom on average, and a compound carries its elements' errors in proportion.", "A label such as Cr1 counts that element's sites, in the structure's order.", "Our list of phases has no other structure of this formula, so none was compared.", "Its gap is called direct or indirect in the zone of the magnetic cell, which is twice as large as the crystal's primitive cell and folds its bands.", "r²SCAN can choose the wrong magnetic order, or give one to a crystal that really has none."], "caution": "Some of these results are doubtful; see the notes after them.", "values": {"formation_energy_eV_per_atom": -0.6, "energy_above_hull_meV_per_atom": 125, "cohesive_energy_eV_per_atom": 3.52, "band_gap_eV": 0.3, "gap_is_direct": false, "least_direct_gap_eV": 0.41, "density_g_per_cm3": 5.59, "volume_Å3_per_atom": 20.95, "magnetic_order": "antiferromagnetic", "kind_of_order_is_decided_in_this_method": false, "net_moment_μB_per_formula_unit": 0.0, "dimensions_of_bonding": 3, "is_polar": true, "nearest_neighbours_Å": {"Cr–Se": 2.52, "Ge–Se": 2.55, "Mn–Se": 2.58}, "neighbours": {"Mn": "6 Se (3 at 2.58 and 3 at 2.65 Å) [MnSe₆ octahedron, angles 81 to 101°]", "Cr1": "6 Se (3 at 2.52 and 3 at 2.58 Å) [CrSe₆ octahedron, angles 84 to 97°]", "Cr2": "6 Se (3 at 2.56 and 3 at 2.57 Å) [CrSe₆ octahedron, angles 84 to 97°]", "Ge": "6 Se (3 at 2.55 and 3 at 2.62 Å) [GeSe₆ octahedron, angles 82 to 100°]", "Se1": "2 Cr at 2.52 and 2.57 Å, 1 Mn at 2.58 Å and 1 Ge at 2.62 Å", "Se2": "1 Ge at 2.55 Å, 2 Cr at 2.56 and 2.58 Å and 1 Mn at 2.65 Å"}, "shortest_distances_of_other_pairs_Å": {"Cr–Ge": 3.34, "Mn–Cr": 3.38}, "lowest_mixture_of_other_formulas": [{"formula": "MnCr2Se4", "space_group": "Fd-3m", "share_of_atoms": 0.7, "formation_energy_eV_per_atom": -0.9, "structure_is_by_analogy": true}, {"formula": "GeSe2", "space_group": "P2_1/c", "share_of_atoms": 0.3, "formation_energy_eV_per_atom": -0.317, "structure_is_from": "the Materials Project"}], "energy_above_that_mixture_meV_per_atom": 125}, "structure": {"cell": {"a": 6.452, "c": 17.436}, "sites": [["Mn", "3a", 0, 0, 0], ["Cr", "3a", 0, 0, 0.1937], ["Cr", "3a", 0, 0, 0.6927], ["Ge", "3a", 0, 0, 0.5009], ["Se", "9b", 0.032, 0.6782, 0.2659], ["Se", "9b", 0.0277, 0.3552, 0.7666]], "relaxed_in": "r²SCAN", "before_relaxation": {"source": "a calculated one from the Alexandria database", "space_group": "R3", "cell": {"a": 6.49, "c": 17.286}, "sites": [["Mn", "3a", 0, 0, 0], ["Cr", "3a", 0, 0, 0.1947], ["Cr", "3a", 0, 0, 0.6901], ["Ge", "3a", 0, 0, 0.4937], ["Se", "9b", 0.0192, 0.6695, 0.265], ["Se", "9b", 0.0457, 0.3573, 0.7616]]}}, "notes_on_the_results": {"notes": ["The lowest orders lie so close that the rougher and the final runs rank them differently, so the kind of order isn't decided.", "Through its 6 Se, Mn shares a face with 1 Cr, edges with 3 Cr, and corners with 3 Cr and 6 Ge. Through its 6 Se, Cr1 shares a face with 1 Mn, edges with 3 Ge, and corners with 3 Mn and 6 Cr (Cr–Se–Cr 135 to 136°). Through its 6 Se, Cr2 shares a face with 1 Ge, edges with 3 Mn, and corners with 6 Cr (Cr–Se–Cr 135 to 136°) and 3 Ge. Through its 6 Se, Ge shares a face with 1 Cr, edges with 3 Cr, and corners with 6 Mn and 3 Cr.", "The formation energy is relative to antiferromagnetic δ-Mn (lower in r²SCAN than its usual form), antiferromagnetic bcc Cr, diamond Ge and trigonal Se.", "Against the structure on which the magnetic orders were first compared, the lowest one's relaxation shifts atoms by up to 0.07 Å.", "Calculated moments can open a gap as narrow as this crystal's in one that is really a metal, as r²SCAN's do in TaSe₂, though a real gap may also be wider."]}, "run_times": {"relaxation_and_ground_state": ["The learned potential PET-OMat, first guess at the structure, which DFT may not use (10 atoms): 8 s on 4 vCPUs (Intel Xeon).", "r²SCAN single point (10 atoms, 4×4×4 k-mesh, spin-polarised): 17 s on 4 vCPUs (AMD EPYC).", "r²SCAN single point, 25 runs (spin-polarised): from 8 s (10 atoms, 196 k-points, light settings) to 2.2 min (20 atoms, 256 k-points) on 16 vCPUs (AMD EPYC), summing to 13 min.", "r²SCAN relaxation, 5 runs (spin-polarised): from 27 s (10 atoms, 6×6×6 k-mesh, 6 steps) to 2.0 min (20 atoms, 90 k-points, 6 steps) on 16 vCPUs (AMD EPYC), summing to 5.2 min.", "r²SCAN single point with band energies, 3 runs (20 atoms, 256 k-points, spin-polarised): from 55 s (bands at 29 k-points) to 74 s (bands at 68 k-points) on 16 vCPUs (AMD EPYC), summing to 3.1 min.", "Together these used 5.9 vCPU-hours."]}}